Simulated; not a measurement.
{"formula": "Rb3Li2AgF9", "space_group": "P-3m1", "property": "orbital make-up of the electronic states", "method": {"name": "r²SCAN, with Löwdin's projections of the states", "program": "our DFT code", "known_error": "In our tests on 61 crystals, our DFT code and VASP agreed within 0.05 eV on a centre and 1 point on a share nine times in ten, but another choice of orbitals often changes a share by 10 to 60% of itself, and typically moves a centre by 0.1 eV, or by 0.3 for an early metal's d and 0.7 for a metal's p."}, "notes": ["Our DFT code projects the states on free atoms' orbitals, made orthogonal by Löwdin's method, and our own script averages over energy, so counts and shares are approximate.", "A shell's centre is the mean energy of the middle 80% of its filled states, over all its element's atoms, and its marks are the means around their 10% and 90% points. Its count includes its share of the bonds, so a formally empty shell has one too.", "What a shell has below the lowest energy that is counted, as in the 2s bands of N, O and F, is left out, so its count can be short.", "Energies are from the Fermi level, and states are counted down to −12 eV, or −17 for Rb 4p. A shell may have gaps between its marks, so its centre is a mean and needn't be a level. Weight in a distant band can pull a mark far out, and the centre too.", "Densities of states are of both spins, and are converged to about 5%, except beside narrow peaks and in dips. Those at the Fermi level are averaged over about 0.1 eV, so beside a steep edge they take in its tail.", "The empty d shell of Rb isn't projected on, though those of Ca, Sr and Ba are. So the other atoms' figures take in part of that weight, and can read up to about a fifth higher than they would beside one of those three.", "The rest of the states lies in shells that aren't named, such as most elements' outer s, or in no orbital, as between the atoms. Most metals' empty p shells aren't projected on, so their neighbours' counts and shares take in part of that weight.", "These states are calculated without spin–orbit coupling, which would split Rb 4p.", "The remaining notes are on the crystal's structure and ground state.", "Without a U, r²SCAN can turn an insulating oxide or halide with moments into a metal.", "r²SCAN can give a metal moments that are too large, or that the real one lacks, and can choose the wrong order."], "caution": "The crystal's structure or ground state is in some doubt; see the notes after the results.", "values": {"filled_shells": {"Rb 4p": {"electrons_per_atom": 6.0, "centre_eV": -7.42, "lower_mark_eV": -7.6, "upper_mark_eV": -6.9}, "Ag 4d": {"electrons_per_atom": 8.7, "centre_eV": -5.2, "lower_mark_eV": -6.7, "upper_mark_eV": -1.6}, "F 2p": {"electrons_per_atom": 5.7, "centre_eV": -2.08, "lower_mark_eV": -4.6, "upper_mark_eV": -0.6}}, "states_at_the_fermi_level_per_eV_per_atom": 0.43, "mean_states_per_eV_per_atom_in_ranges_from_the_fermi_level": {"−1.5 to 0 eV": 0.76, "−0.3 to 0 eV": 0.32, "0 to 0.3 eV": 0.22, "0 to 1.5 eV": 0.13}, "shares_at_the_fermi_level_percent": {"F 2p": 65, "Ag 4d": 33, "the rest": 2}, "states_at_the_fermi_level_per_eV_per_atom_of_its_element": {"Ag 4d": 2.13, "F 2p": 0.46}}, "structure": {"cell": {"a": 5.888, "c": 7.436}, "sites": [["Rb", "1a", 0, 0, 0], ["Rb", "2d", "1/3", "2/3", 0.3141], ["Li", "2d", "1/3", "2/3", 0.9044], ["Ag", "1b", 0, 0, 0.5], ["F", "3e", 0.5, 0, 0], ["F", "6i", 0.1597, 0.8403, 0.653]], "relaxed_in": "r²SCAN", "starting_structure": "a calculated one from the Alexandria database"}, "ground_state": {"method": "r²SCAN", "program": "our DFT code", "energy_above_hull_meV_per_atom": 26, "magnetic_order": "ferromagnetic", "kind_of_order_is_decided_in_this_method": false}, "notes_on_the_results": {"notes": ["Within 1.5 eV of the Fermi level the density of states, per eV and atom and averaged over about 0.1 eV, is highest (1.61) at −0.80 eV. It stays above half of that from −0.93 to −0.33 eV. Within 1.5 eV of the Fermi level it is lowest (0.000) at the upper end of that range.", "The remaining notes are on the crystal's structure and ground state.", "The magnetic order is undecided, since the lowest states are too close to rank with confidence.", "The Ag ions lie on a symmetry axis and, by a rough count from the net moment, may have their d level partly filled. Uniform strains that split it led to no clearly lower state, but no run started from a Jahn–Teller distortion that alternates from ion to ion. So r²SCAN could have missed a gap that needs such a distortion, or an order of the orbitals or charges.", "The ground state's Fermi level lies about 0.1 eV below a gap of about 0.5 eV, with 1 hole between them for every 15 atoms."]}, "run_times": {"this_property": ["Our DFT code, r²SCAN single point with density of states (15 atoms, 245 k-points, 1,521-point k-mesh for the density of states, spin-polarised): 55 s on 16 vCPUs (Intel Xeon)."]}}